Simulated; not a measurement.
{"formula": "NiRhAsO6", "space_group": "P-31c", "property": "magnetic moments under pressure", "method": {"name": "r²SCAN+U (U = 2.4 eV on Ni), from cells of slightly less and more volume with the shape and atoms relaxed, at 0 K", "program": "dft", "known_error": "In our tests of r²SCAN on three strongly magnetic metals, the net moment's fall with pressure was within 12% of the measured one in two of them, but three times too small in YFe₂, and in 29 crystals whose d ln m/d ln V was 1 or more, another meta-GGA found no magnetic order in half, and typically differed by a factor of two in the rest."}, "notes": ["The remaining notes are on the crystal's structure and ground state.", "r²SCAN+U can choose the wrong magnetic order, or give one to a crystal that really has none."], "caution": "The crystal's structure or ground state is in some doubt; see the notes after the results.", "values": {"log_moment_slope_with_log_volume": 0.43, "hydrostatic_bulk_modulus_GPa": 152}, "structure": {"cell": {"a": 4.929, "c": 8.638}, "sites": [["Ni", "2b", 0, 0, 0], ["Rh", "2c", "1/3", "2/3", 0.25], ["As", "2d", "2/3", "1/3", 0.25], ["O", "12i", 0.0174, 0.3616, 0.6329]], "relaxed_in": "r²SCAN+U (U = 2.4 eV on Ni)", "starting_structure": "a calculated one from the Alexandria database"}, "ground_state": {"method": "r²SCAN+U", "program": "dft", "energy_above_hull_meV_per_atom": 86, "magnetic_order": "ferrimagnetic"}, "notes_on_the_results": {"notes": ["With 2% less and more volume (steps of 0.02 in ln V), and the shape and atoms relaxed, in the same magnetic order, the pressure changes by +3.21 and −2.87 GPa, which is a bulk modulus of 152 GPa. Each 1% of volume changes a by 0.19% and c by 0.62%.", "The integral of the spin density's size, which is 0.41 μB per atom, changes by −0.91% when squeezed and by +0.82% when stretched, so d ln m/d ln V is 0.43.", "The remaining notes are on the crystal's structure and ground state.", "The Ni and Rh ions lie on a symmetry axis and, by a rough count from the net moment, may have their d level partly filled, and no run started from a Jahn–Teller distortion that alternates from ion to ion. So r²SCAN+U could have missed a gap that needs such a distortion, or an order of the orbitals or charges.", "The crystal comes out as a metal with its U, which suits insulators: a U favours moments, and an order of charges or orbitals that would open a gap can be missed.", "The ground state leaves out spin–orbit coupling, which is strong on Rh, and can change or remove the moments, and with them the order and any gap."]}, "run_times": {"this_property": ["r²SCAN+U relaxation in a fixed cell, 5 runs (18 atoms, 600 k-points, spin-polarised): from 22 s (1 step) to 40 s (3 steps) on 16 vCPUs (AMD EPYC), summing to 2.5 min."]}}